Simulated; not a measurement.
{"formula": "Co2Pt", "space_group": "C2/m", "property": "orbital make-up of the electronic states", "method": {"name": "r²SCAN, with Löwdin's projections of the states", "program": "our DFT code", "known_error": "In our tests on 61 crystals, our DFT code and VASP agreed within 0.05 eV on a centre and 1 point on a share nine times in ten, but another choice of orbitals often changes a share by 10 to 60% of itself, and typically moves a centre by 0.1 eV, or by 0.3 for an early metal's d and 0.7 for a metal's p."}, "notes": ["Our DFT code projects the states on free atoms' orbitals, made orthogonal by Löwdin's method, and our own script averages over energy, so counts and shares are approximate.", "A shell's centre is the mean energy of the middle 80% of its filled states, over all its element's atoms, and its marks are the means around their 10% and 90% points. Its count includes its share of the bonds, so a formally empty shell has one too.", "Energies are from the Fermi level, and states are counted down to −12 eV. A shell may have gaps between its marks, so its centre is a mean and needn't be a level. Weight in a distant band can pull a mark far out, and the centre too.", "Densities of states are of both spins, and are converged to about 5%, except beside narrow peaks and in dips. Those at the Fermi level are averaged over about 0.1 eV, so beside a steep edge they take in its tail.", "The rest of the states lies in shells that aren't named, such as most elements' outer s, or in no orbital, as between the atoms. Most metals' empty p shells aren't projected on, so their neighbours' counts and shares take in part of that weight.", "These states are calculated without spin–orbit coupling, which would split Pt 5d.", "The remaining notes are on the crystal's structure and ground state.", "r²SCAN puts the magnetic metals Cr, Fe and Co too low in energy beside many of their compounds, so one that has been made can seem unstable, most of all where that element is among its competing phases.", "r²SCAN can give a metal moments that are too large, or that the real one lacks, and can choose the wrong order."], "values": {"filled_shells": {"Co 3d": {"electrons_per_atom": 7.7, "centre_eV": -3.12, "lower_mark_eV": -5.4, "upper_mark_eV": -1.1}, "Pt 5d": {"electrons_per_atom": 9.0, "centre_eV": -3.85, "lower_mark_eV": -6.2, "upper_mark_eV": -1.3}}, "states_at_the_fermi_level_per_eV_per_atom": 0.81, "mean_states_per_eV_per_atom_in_ranges_from_the_fermi_level": {"−1.5 to 0 eV": 0.88, "−0.3 to 0 eV": 0.67, "0 to 0.3 eV": 0.91, "0 to 1.5 eV": 1.07}, "shares_at_the_fermi_level_percent": {"Co 3d": 72, "Pt 5d": 16, "the rest": 12}, "states_at_the_fermi_level_per_eV_per_atom_of_its_element": {"Co 3d": 0.89, "Pt 5d": 0.39}}, "structure": {"cell": {"a": 9.194, "b": 2.741, "c": 6.276, "beta": 108.66}, "sites": [["Co", "4i", 0.0319, 0, 0.2479], ["Co", "4i", 0.3533, 0, 0.971], ["Pt", "4i", 0.3318, 0, 0.3777]], "relaxed_in": "r²SCAN", "starting_structure": "a calculated one from the Alexandria database"}, "ground_state": {"method": "r²SCAN", "program": "our DFT code", "energy_above_hull_meV_per_atom": 40, "magnetic_order": "ferromagnetic"}, "notes_on_the_results": {"notes": ["Within 1.5 eV of the Fermi level the density of states, per eV and atom and averaged over about 0.1 eV, is highest (1.74) at +0.85 eV. It stays above half of that from +0.08 to +1.18 eV. Within 1.5 eV of the Fermi level it is lowest (0.39) at the upper end of that range."]}, "run_times": {"this_property": ["Our DFT code, r²SCAN single point with density of states (6 atoms, 1,176 k-points, 6,875-point k-mesh for the density of states, spin-polarised): 80 s on 16 vCPUs (AMD EPYC)."]}}